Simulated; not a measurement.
{"material": "amorphous SiO₂/largely crystalline HfO₂ with an oxide layer of 75% Pb and 25% Sc", "family": "dipole layers between amorphous silica and largely crystalline hafnia", "design": {"dopant": "Sc", "codopant": "Pb", "share": 75}, "added_cations_1e14_per_cm2": {"Pb": 5.44, "Sc": 1.81}, "method": "Learned potentials made this structure. NEP89 quenched the two films, and PET-MAD relaxed them, and then, with every mass set to 25 u, melted the middle of the stack at 5000 K, held it at 3200 K for 4.5 ps, cooled it to 1400 K in 9 ps and then to 100 K, and relaxed it. r²SCAN at 500 eV (PAW, Γ point, dipole correction) then relaxed it for up to 12 steps, towards 0.12 eV/Å. Atoms tagged 0 stayed where the potentials put them, and those tagged 2 moved as one body. The undoped stacks' and crystalline oxides' values were calculated beforehand in the DFT code, with the same PAW files. A threshold shift is the vacuum step of a blank, which is the same stack with a layer of HfO₂, less this stack's.", "check_against_measurements": "This method missed its check: for six elements, differences between mean shifts were 0.32 V off, where 0.25 was allowed and predicting no change gives 0.44. That supports a large change's direction, and not its size. The other quantities are unchecked. No measured shift was compared for Pb. Measured with Sc alone, in other stacks: −0.05 V for a whole film of its oxide, with fixed charge taken out (Adachi et al., ECS Transactions 11(4), 157, 2007).", "limits": "There is no silicon channel, gate metal or fixed charge, and the layer was put at the interface by hand. The potentials have no explicit long-range electrostatics. PET-MAD's energies favour large dipoles more than r²SCAN's do, so it probably exaggerates differences between layers. The slab's free faces can set its gap. The melt's height is fixed by an assumed volume for each oxide, which the added thickness mostly repeats.", "note": "This is one small glass. Its step scatters from glass to glass by 0.6 to 1.2 V, depending on the layer, so only the mean of many is a prediction. A state's shares are as the DFT code divides it among the atoms, and another division would give other shares.", "zero_of_the_shifts": "The blank only adds HfO₂ to HfO₂, which should shift nothing, yet its vacuum step lies 0.26 ± 0.05 V from that of the stack with no layer, for an unknown cause. So the zero of these shifts is unsure by about that much, and those from the blank were mostly more negative than the measured ones.", "threshold_shift_of_all_cells_V": {"mean": -0.781, "standard_error": 0.069, "cells": 127, "mean_from_the_stack_with_no_layer": -0.507}, "r2SCAN": {"vacuum_step_hafnia_less_silica_eV": 0.697, "slab_gap_eV": 2.168, "highest_filled_state_shares": {"Si": 0.0, "O": 0.95, "Hf": 0.05, "Pb": 0.0, "Sc": 0.0}, "lowest_empty_state_shares": {"Si": 0.04, "O": 0.38, "Hf": 0.01, "Pb": 0.57, "Sc": 0.0}, "threshold_shift_V": -2.17, "largest_force_left_eV_per_angstrom": 0.099, "dopants": {"Pb": {"effective_coordination_number": 3.25, "oxygen_bond_angstrom": 2.306, "share_of_its_oxygens_on_Si": 0.53, "share_of_its_oxygens_on_Hf": 0.63}, "Sc": {"effective_coordination_number": 4.57, "oxygen_bond_angstrom": 2.044, "share_of_its_oxygens_on_Si": 0.45, "share_of_its_oxygens_on_Hf": 0.64}}, "Si_O_Si_bridges": 41, "oxygens_on_one_Si": 14, "O_O_bonds": 0}, "structure_from_the_learned_potentials": {"cell_angstrom": [10.5, 10.5, 29.0], "elements": "Si Si O O O O O Si O O Si O O O Si O O O Si O O Si Si O O O O Si O O O O Si O Si O Si O Si O O O O O Si O Si Si Si O O Si Si O O O O O O Si O O O O O Si O Si Si O Si O O O O Hf O Hf Hf Hf O O O O O O Hf Hf Hf O O O Hf Hf Hf O O O O O Hf O O O O Hf Hf O O Hf O Hf O O O Hf Hf O O O Hf Hf O O Hf O Hf Hf O Hf O Hf O O O O O O O O O O O O Pb Pb Pb Sc O Pb Sc O O O Pb Pb O O O O O", "tags": "00011101010000001100100100011011000111101101111110000000010110110001011022212212211211211212211211212222111122221212121212111122212211111111222211111111111111111", "positions_angstrom": [[7.484, 8.54, 5.994], [7.099, 0.85, 5.983], [1.597, 6.34, 5.652], [5.946, 9.191, 11.752], [5.178, 3.816, 11.567], [8.3, 10.418, 11.503], [4.735, 9.194, 8.661], [1.676, 9.087, 11.302], [6.748, 2.186, 5.116], [10.151, 2.46, 11.338], [2.865, 2.581, 6.119], [6.34, 3.605, 7.227], [8.898, 7.745, 6.041], [1.711, 3.65, 5.682], [1.023, 4.974, 6.293], [5.766, 0.5, 6.882], [2.16, 5.116, 12.438], [2.612, 7.411, 15.092], [5.43, 6.338, 5.758], [4.28, 2.982, 5.479], [5.964, 1.313, 11.802], [6.027, 9.98, 8.133], [9.657, 0.68, 7.813], [10.075, 4.566, 9.657], [5.428, 6.012, 7.373], [2.886, 7.628, 7.609], [1.308, 4.886, 7.895], [2.47, 6.334, 11.479], [1.511, 6.305, 10.139], [9.919, 5.189, 6.102], [6.623, 0.166, 9.496], [2.192, 7.8, 12.161], [6.574, 5.019, 8.009], [10.076, 2.051, 8.607], [5.82, 3.424, 5.686], [1.669, 2.816, 10.025], [6.638, 10.477, 11.12], [9.372, 8.626, 14.602], [9.138, 4.838, 15.385], [6.456, 7.503, 5.328], [4.024, 1.892, 10.161], [1.15, 4.262, 18.203], [7.07, 8.876, 7.542], [2.424, 10.196, 14.628], [4.822, 4.921, 10.415], [6.265, 5.092, 9.626], [2.52, 8.89, 15.603], [4.646, 2.256, 11.628], [9.168, 9.373, 10.43], [3.097, 2.569, 7.718], [2.08, 8.963, 5.522], [1.762, 10.338, 6.353], [2.645, 7.499, 6.004], [8.332, 1.097, 7.002], [2.472, 10.2, 7.797], [7.482, 9.965, 5.182], [10.321, 6.966, 8.052], [2.394, 8.796, 9.898], [4.007, 6.961, 5.315], [0.531, 5.77, 9.004], [2.057, 0.066, 11.737], [2.395, 1.121, 5.598], [9.468, 10.081, 9.002], [3.744, 4.351, 9.379], [0.201, 0.15, 6.682], [9.241, 6.435, 6.931], [7.943, 5.784, 7.622], [0.025, 2.993, 9.852], [3.154, 8.936, 8.53], [8.294, 8.045, 10.329], [3.104, 2.882, 9.257], [5.884, 4.93, 5.03], [5.546, 4.181, 21.954], [5.549, 7.681, 21.947], [8.074, 0.688, 22.148], [7.705, 9.43, 18.531], [8.071, 7.686, 22.145], [4.29, 0.681, 23.531], [1.956, 9.055, 18.383], [9.54, 4.184, 23.543], [2.82, 7.678, 22.138], [4.26, 5.664, 19.734], [3.398, 4.654, 17.298], [0.299, 0.694, 21.95], [9.033, 3.424, 16.183], [1.532, 5.681, 20.34], [4.291, 4.179, 23.536], [0.176, 0.895, 19.862], [2.505, 5.945, 18.679], [5.58, 2.433, 23.911], [4.201, 2.873, 19.075], [0.296, 4.181, 21.96], [9.54, 7.684, 23.532], [9.259, 10.482, 13.972], [10.486, 4.212, 19.884], [3.14, 2.427, 23.966], [0.956, 9.202, 16.301], [7.104, 0.484, 17.444], [0.332, 9.436, 23.894], [0.386, 1.173, 13.798], [1.708, 9.432, 22.427], [0.298, 7.68, 21.949], [2.824, 0.684, 22.14], [3.141, 9.429, 23.952], [9.264, 5.531, 19.267], [10.056, 7.523, 16.21], [5.664, 4.128, 19.786], [6.575, 2.413, 20.324], [8.39, 5.939, 23.964], [9.543, 0.685, 23.534], [5.551, 0.691, 21.952], [1.704, 2.431, 22.44], [7.74, 1.239, 14.173], [5.58, 9.432, 23.898], [1.304, 0.852, 17.964], [6.956, 5.934, 22.436], [2.479, 2.808, 18.133], [8.072, 4.184, 22.157], [1.158, 7.269, 17.794], [3.142, 5.934, 23.962], [5.302, 7.452, 19.875], [6.959, 9.436, 22.435], [6.54, 4.548, 18.016], [0.109, 5.632, 15.39], [1.093, 0.776, 15.859], [1.646, 2.455, 20.156], [4.289, 7.679, 23.526], [1.704, 5.928, 22.439], [8.393, 9.435, 23.963], [7.762, 1.871, 16.156], [0.33, 5.936, 23.91], [6.956, 2.435, 22.442], [9.542, 0.615, 15.881], [1.586, 9.736, 20.189], [6.587, 9.312, 20.241], [9.341, 10.075, 19.318], [6.715, 5.965, 20.287], [3.42, 7.895, 19.074], [3.373, 9.424, 16.887], [0.034, 9.097, 11.263], [8.392, 2.434, 23.97], [5.58, 5.933, 23.903], [0.332, 2.431, 23.913], [2.82, 4.18, 22.154], [8.083, 3.107, 12.467], [4.421, 1.144, 14.967], [5.402, 4.865, 16.192], [1.531, 1.794, 12.235], [8.63, 4.639, 13.868], [2.267, 5.207, 14.748], [7.801, 6.16, 18.256], [5.988, 2.721, 15.781], [4.129, 6.263, 11.025], [3.555, 2.142, 12.809], [6.897, 7.265, 11.768], [5.103, 0.799, 19.76], [8.878, 8.042, 17.635], [9.537, 2.482, 19.648], [6.39, 7.712, 18.24], [8.37, 6.035, 16.191], [2.57, 2.152, 16.09]]}, "structure_after_r2SCAN": {"cell_angstrom": [10.5, 10.5, 29.0], "elements": "Si Si O O O O O Si O O Si O O O Si O O O Si O O Si Si O O O O Si O O O O Si O Si O Si O Si O O O O O Si O Si Si Si O O Si Si O O O O O O Si O O O O O Si O Si Si O Si O O O O Hf O Hf Hf Hf O O O O O O Hf Hf Hf O O O Hf Hf Hf O O O O O Hf O O O O Hf Hf O O Hf O Hf O O O Hf Hf O O O Hf Hf O O Hf O Hf Hf O Hf O Hf O O O O O O O O O O O O Pb Pb Pb Sc O Pb Sc O O O Pb Pb O O O O O", "tags": "00011101010000001100100100011011000111101101111110000000010110110001011022212212211211211212211211212222111122221212121212111122212211111111222211111111111111111", "positions_angstrom": [[7.484, 8.54, 5.994], [7.099, 0.85, 5.983], [1.597, 6.34, 5.652], [6.013, 9.274, 11.765], [5.201, 3.904, 11.554], [8.35, 10.489, 11.436], [4.735, 9.194, 8.661], [1.72, 9.132, 11.293], [6.748, 2.186, 5.116], [10.188, 2.475, 11.32], [2.865, 2.581, 6.119], [6.34, 3.605, 7.227], [8.898, 7.745, 6.041], [1.711, 3.65, 5.682], [1.023, 4.974, 6.293], [5.766, 0.5, 6.882], [2.24, 5.086, 12.321], [2.922, 7.578, 14.935], [5.43, 6.338, 5.758], [4.28, 2.982, 5.479], [6.049, 1.409, 11.735], [6.027, 9.98, 8.133], [9.657, 0.68, 7.813], [10.074, 4.568, 9.639], [5.428, 6.012, 7.373], [2.886, 7.628, 7.609], [1.308, 4.886, 7.895], [2.489, 6.365, 11.435], [1.504, 6.34, 10.111], [9.919, 5.189, 6.102], [6.633, 0.192, 9.465], [2.176, 7.816, 12.146], [6.574, 5.019, 8.009], [10.076, 2.051, 8.607], [5.82, 3.424, 5.686], [1.692, 2.859, 9.981], [6.691, 10.543, 11.097], [9.391, 8.818, 14.401], [9.272, 5.09, 15.128], [6.456, 7.503, 5.328], [4.069, 1.967, 10.143], [1.282, 4.498, 17.908], [7.07, 8.876, 7.542], [2.623, 10.368, 14.378], [4.833, 4.994, 10.398], [6.285, 5.107, 9.611], [2.697, 9.071, 15.366], [4.718, 2.33, 11.605], [9.204, 9.398, 10.429], [3.097, 2.569, 7.718], [2.08, 8.963, 5.522], [1.762, 10.338, 6.353], [2.645, 7.499, 6.004], [8.332, 1.097, 7.002], [2.472, 10.2, 7.797], [7.482, 9.965, 5.182], [10.321, 6.966, 8.052], [2.414, 8.772, 9.894], [4.007, 6.961, 5.315], [0.527, 5.775, 9.003], [2.13, 0.127, 11.625], [2.395, 1.121, 5.598], [9.473, 10.058, 8.966], [3.766, 4.411, 9.347], [0.201, 0.15, 6.682], [9.241, 6.435, 6.931], [7.943, 5.784, 7.622], [0.044, 3.0, 9.841], [3.154, 8.936, 8.53], [8.346, 8.059, 10.382], [3.137, 2.94, 9.244], [5.884, 4.93, 5.03], [5.615, 4.423, 21.67], [5.617, 7.923, 21.663], [8.142, 0.93, 21.864], [7.764, 9.667, 18.246], [8.139, 7.928, 21.861], [4.358, 0.923, 23.247], [2.044, 9.277, 18.158], [9.608, 4.425, 23.259], [2.888, 7.92, 21.854], [4.369, 5.911, 19.43], [3.525, 4.9, 16.995], [0.368, 0.936, 21.666], [9.22, 3.658, 15.884], [1.637, 5.905, 20.046], [4.36, 4.421, 23.253], [0.221, 1.116, 19.593], [2.619, 6.179, 18.408], [5.648, 2.675, 23.627], [4.295, 3.139, 18.792], [0.364, 4.423, 21.676], [9.608, 7.926, 23.248], [9.357, 10.681, 13.827], [10.591, 4.443, 19.595], [3.209, 2.669, 23.682], [1.095, 9.357, 15.977], [7.146, 0.715, 17.16], [0.4, 9.678, 23.61], [0.524, 1.31, 13.669], [1.776, 9.674, 22.143], [0.366, 7.922, 21.665], [2.892, 0.926, 21.857], [3.209, 9.671, 23.668], [9.385, 5.771, 18.987], [10.145, 7.735, 16.006], [5.767, 4.378, 19.51], [6.664, 2.65, 20.021], [8.458, 6.181, 23.681], [9.612, 0.927, 23.25], [5.619, 0.933, 21.668], [1.772, 2.673, 22.156], [7.885, 1.503, 13.983], [5.648, 9.674, 23.615], [1.384, 1.026, 17.737], [7.024, 6.176, 22.152], [2.557, 3.002, 17.92], [8.14, 4.426, 21.873], [1.243, 7.501, 17.549], [3.21, 6.176, 23.678], [5.393, 7.701, 19.599], [7.027, 9.678, 22.151], [6.664, 4.776, 17.734], [0.228, 5.898, 15.122], [1.246, 0.933, 15.648], [1.723, 2.686, 19.876], [4.357, 7.92, 23.242], [1.772, 6.17, 22.155], [8.461, 9.677, 23.679], [7.907, 2.137, 15.964], [0.399, 6.178, 23.627], [7.024, 2.677, 22.158], [9.661, 0.804, 15.72], [1.652, 9.967, 19.933], [6.65, 9.557, 19.948], [9.369, 10.317, 19.086], [6.817, 6.214, 19.989], [3.516, 8.148, 18.826], [3.466, 9.719, 16.664], [0.082, 9.178, 11.242], [8.46, 2.676, 23.686], [5.648, 6.175, 23.619], [0.4, 2.673, 23.63], [2.889, 4.422, 21.87], [8.125, 3.302, 12.335], [4.601, 1.246, 14.976], [5.543, 5.119, 15.913], [1.671, 1.883, 12.159], [8.734, 4.919, 13.612], [2.392, 5.342, 14.695], [7.895, 6.409, 18.028], [6.169, 2.987, 15.512], [4.146, 6.351, 10.963], [3.648, 2.191, 12.783], [6.988, 7.354, 11.914], [5.196, 1.041, 19.48], [8.969, 8.282, 17.41], [9.65, 2.726, 19.239], [6.456, 7.957, 17.944], [8.486, 6.249, 15.966], [2.698, 2.324, 15.892]]}, "run_times": ["melt and quench of 2 cells with the learned potential PET-MAD, 64 runs (161 atoms): 2,574 to 8,389 s each on 4 vCPUs (AMD EPYC, Intel Xeon).", "r²SCAN relaxation, 128 runs (161 atoms): 114 to 1,259 s each on 16 vCPUs (AMD EPYC, Intel Xeon).", "HSE06 single point, 4 runs (161 atoms): 429 to 962 s each on 16 vCPUs (AMD EPYC, Intel Xeon)."]}